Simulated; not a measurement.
{"formula": "MgGa2O4", "space_group": "Fd-3m", "property": "dielectric response", "method": {"name": "r²SCAN perturbation theory, at 0 K", "program": "dft", "known_error": "In our tests against measurements, in r²SCAN, electronic permittivities of main-group and closed-shell compounds were typically 4% too high (65 crystals), and static ones under 20 were 4% off (85, mostly measured at room temperature)."}, "notes": ["The indices and the reflectance, at normal incidence, hold well below the gap and above the vibrations, and the polarisability is by Clausius and Mossotti's relation.", "Tensors have x along a and y in the plane of a and b, and a Born tensor is that of the atom at its site's listed position, with a row for each direction of the field.", "The listed frequencies are harmonic, at Γ and transverse, with each degenerate set given once. Stability away from Γ wasn't calculated.", "The remaining notes are on the crystal's structure and ground state.", "The gap in r²SCAN is typically 20 to 30% too narrow, by our tests."], "caution": "The crystal's structure or ground state is in some doubt; see the notes after the results.", "structure": {"origin_choice": 2, "cell": {"a": 8.339}, "sites": [["Mg", "8a", 0.125, 0.125, 0.125], ["Ga", "16d", 0.5, 0.5, 0.5], ["O", "32e", 0.2613, 0.2613, 0.2613]], "relaxed_in": "r²SCAN", "starting_structure": "a calculated one from the Open Quantum Materials Database"}, "values": {"static_permittivity": 9.6, "electronic_permittivity": 3.43, "ionic_permittivity": 6.17, "refractive_index": 1.85, "principal_refractive_indices": [1.852, 1.852, 1.852], "birefringence": 0.0, "reflectance_below_the_gap": 0.089, "electronic_polarisability_Å3_per_formula_unit": 7.75, "static_permittivity_tensor": [[9.6, 0, 0], [0, 9.6, 0], [0, 0, 9.6]], "electronic_permittivity_tensor": [[3.43, 0, 0], [0, 3.43, 0], [0, 0, 3.43]], "born_charges_e": [{"site": "Mg", "mean": 2.12}, {"site": "Ga", "mean": 2.98, "tensor": [[2.98, 0.42, 0.42], [0.42, 2.98, 0.42], [0.42, 0.42, 2.98]]}, {"site": "O", "mean": -2.02, "tensor": [[-2.02, 0.02, 0.02], [0.02, -2.02, 0.02], [0.02, 0.02, -2.02]]}], "infrared_active_frequencies_cm-1": [226, 380, 404, 585], "permittivity_that_each_adds": [0.03, 5.16, 0.45, 0.53], "other_optical_frequencies_cm-1": [139, 219, 299, 310, 352, 401, 408, 515, 547, 612, 681, 703], "highest_polar_longitudinal_frequency_cm-1": 709}, "measured": ["Measured on Mg(GaO2)2 (alloy, Fd-3m): highest zone-centre phonon 752.2 cm⁻¹ (Raman).", "Measured on Mg(GaO2)2 (alloy, Fd-3m): highest zone-centre phonon 744 cm⁻¹ (Raman).", "Measured: refractive index 1.88 (spinel, single crystal, at 600 nm, ellipsometry).", "Measured: static permittivity 11.7 (spinel)."], "ground_state": {"method": "r²SCAN", "program": "dft", "energy_above_hull_meV_per_atom": 20, "magnetic_order": "none"}, "notes_on_the_results": {"notes": ["Of the 6.17 that the ions add to the mean permittivity, 5.16 comes from the vibration at 380 cm⁻¹ (kinetic energy 62% O, 19% Mg and 18% Ga) and 0.53 from that at 585 cm⁻¹ (84% O and 12% Mg). The polar vibrations' mean frequency, weighted by what each adds and taken over inverse squares, is 391 cm⁻¹.", "The lowest optical vibration's kinetic energy is 94% Ga, and the highest one's 100% O.", "The structure's symmetry forbids piezoelectricity.", "The remaining notes are on the crystal's structure and ground state.", "The crystal lies 20 meV per atom above another structure of this formula, one from OQMD in space group P4_122."]}, "run_times": {"this_property": ["r²SCAN DFPT Γ-point phonons, permittivity and Born charges with their ground state (14 atoms, 4×4×4 k-mesh, further k-points of its own for the field's response): 15 s on 16 vCPUs (AMD EPYC)."]}}